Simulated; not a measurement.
{"property": "formation energy and charge levels of a defect in a 2D semiconductor or insulator", "host": "monolayer h-BN (honeycomb)", "formula": "BN", "defect": "an adatom of C", "symbol": "C_ad", "series": ["Adatoms on monolayer h-BN, with what is put in changing", "Monolayers with C as an adatom, with the host changing"], "method": "Plane-wave PAW DFT in our DFT code, on a free-standing monolayer that repeats only in its plane, with no symmetry and no vibrations. r²SCAN+rVV10 made 110 rough relaxations in a cell of 50 sites at one k-point, from different sites, remade bonds, random moves and net spins, and from the lowest neutral shapes among 120 relaxations in the learned potential PET-MAD and in another. r²SCAN+rVV10 relaxed the lowest few at each charge in the main cell of 162 sites at Γ, and HSE06, which has no dispersion here, relaxed the lowest few of those, and each charge's shape at the next. r²SCAN+rVV10 also tried HSE06's lowest. rev-vdW-DF2 relaxed only r²SCAN+rVV10's lowest, or failing that HSE06's. Each of these three functionals has its own lattice, which is held. Forces were brought under 0.025 eV/Å. The charges from −2 to +2 were tried. The screened hybrid is a single point on HSE06's structure. It is r²SCAN with a share of exact exchange that follows the sheet's calculated screening, from 18% at short range to 100% at long range. Spin–orbit coupling is only in the values that name it, which are single points with any moment along the normal. Each listed charge's lowest state in the main cell was tested by our DFT code's search for lower electronic states. A charged cell is corrected to a lone defect by our own form of the dielectric-slab correction (after Komsa and others, Phys. Rev. X 4, 031044), with r²SCAN+rVV10's static polarisabilities and the far atoms' potentials.", "lab_check_and_known_error": "This kind missed its lab check for levels, sites and ionisation energies, and passed it for the type of doping. The levels were measured by tunnelling in Mo and W dichalcogenides on substrates, while these sheets are free, and are themselves uncertain by 0.1 to 0.35 eV. With spin–orbit shifts added, HSE06's one-electron levels missed 21 measured depths by 0.30 eV on average (14% of the gap, against a mark of 10%), mostly by being shallower, and ordered 87% of clearly different pairs rightly. Its charge transition levels missed 12 by 0.29 eV (15%), the screened hybrid's by 0.27 (14%), and both ordered only 55% rightly. HSE06 had the measured type of doping in 24 of 26 cases, and the site, shape or spin in 10 of 14, some of them measured on thicker crystals, and two hosts' ionisation energies missed by 3% on average. Before doubtful measurements were set aside those were 25 of 29, 10 of 15 and, for three hosts, 6%. No formation energy was checked against a measurement. In r²SCAN+rVV10, and mostly in Mo and W dichalcogenides, a cell about twice as large moved formation energies and levels by 0.02 eV on average (under 1% of the mean energy or gap), though a shallow carrier's can move by 0.2. In that functional VASP repeated 49 formation energies to 0.02 eV on average (0.7% of their mean size), and 99 levels to under 0.01 eV (0.3% of the gap). In 59 cases from across this kind, a search with three times the starts found an HSE06 state that was over 0.1 eV lower (4% of a typical gap) at 10 of 195 charges, by up to 0.85 eV, though at none in a Mo or W dichalcogenide.", "definitions": "A defect counts as named while its guests stay near their sites and no other atom leaves its own by most of a bond. Other defects of the same atoms, such as swaps, weren't searched in full. Charge transition levels are thermodynamic, between the lowest shapes and spins found at each charge, and include the weakly screened energy of charging a sheet in vacuum. Of the band gaps, only the screened hybrid's and G₀W₀'s have that energy too, so a level just beyond another method's edge (a negative depth) can be inside a free sheet's gap. The screened hybrid's depths can be a few tenths of an eV too large, as its gap is mostly wider than G₀W₀'s and lacks spin–orbit coupling. A substrate or a dielectric would narrow the gap, and make donors and acceptors shallower. A carrier spreads over the cell if its mean weight on the outer half of the atoms is over 60% of that on all. A charge that is only such a carrier isn't counted, and a method that doesn't hold a charge has no value for its levels. A defect that is positive at mid-gap acts as a donor, and one that is negative as an acceptor, while a neutral one may still be a deep trap. There two charges are given where a level lies within 0.1 eV, and a neutral defect's spread carrier counts as given up. The screening length is 2π times the in-plane polarisability. One-electron levels are Kohn–Sham eigenvalues above that method's valence band, aligned by the far atoms with no charge correction. They're among the ten bands on either side of the last filled one, less those that spread over the cell. Without spin or spin–orbit coupling each holds two electrons. HSE06's solid reservoirs have r²SCAN+rVV10's cells, which are scaled to its own minimum unless they hold layers, chains or molecules. In a limit that is rich in one of the host's elements, the monolayer sets the other's, and no further compound is considered. A method in which the monolayer is unstable against its elements has no such limits. Heights count from the bent sheet, and nearest atoms are in Å from the defect's middle, with z along the normal. Moments are Hirshfeld's. A small v is a vacancy.", "notes": ["The bottom of this sheet's conduction band is a weakly bound state near the vacuum level, so depths from it are less sure.", "In HSE06 the level to the charge +2 lies well inside the valence band, and isn't listed.", "In HSE06 the charge -2 is stable over less than 0.15 eV, which is within the method's error."], "host_values": {"lattice_constants_Å": {"HSE06": [2.495], "r²SCAN+rVV10": [2.499], "rev-vdW-DF2": [2.509]}, "bonds_in_HSE06_Å": {"B–N": [1.44]}, "band_gap_eV": {"HSE06": 5.67, "screened hybrid": 7.72, "r²SCAN+rVV10": 5.21, "rev-vdW-DF2": 4.36, "r²SCAN+rVV10 with spin–orbit coupling": 5.21, "G₀W₀ from r²SCAN, on HSE06's structure": 7.34}, "valence_band_from_the_vacuum_eV": {"HSE06": -6.57, "screened hybrid": -7.85, "r²SCAN+rVV10": -6.04, "rev-vdW-DF2": -5.97, "r²SCAN+rVV10 with spin–orbit coupling": -6.04}, "static_screening_length_in_r²SCAN+rVV10_Å": 8.6, "formation_energy_eV_per_formula_unit": {"HSE06": -2.67, "r²SCAN+rVV10": -2.69, "rev-vdW-DF2": -2.55}}, "formation_energy_when_neutral_eV": {"from graphite": {"HSE06": 6.8, "r²SCAN+rVV10": 6.63, "rev-vdW-DF2": 6.64}}, "energy_released_as_the_free_neutral_atom_joins_the_sheet_eV": {"HSE06": 0.89, "r²SCAN+rVV10": 1.08, "rev-vdW-DF2": 1.17}, "charge_with_the_Fermi_level_at_mid_gap": {"HSE06": "0", "screened hybrid": "0", "r²SCAN+rVV10": "0", "rev-vdW-DF2": "0"}, "charges_stable_within_the_gap": {"HSE06": [1, 0, -1, -2], "screened hybrid": [1, 0, -1, -2]}, "charge_transition_levels": [{"transition": "(+1/0)", "from_the_vacuum_eV": {"HSE06": -5.77, "screened hybrid": -5.92, "r²SCAN+rVV10": -5.82, "rev-vdW-DF2": -5.85, "r²SCAN+rVV10 with spin–orbit coupling": -5.82}, "above_the_valence_band_eV": {"HSE06": 0.8, "screened hybrid": 1.92, "r²SCAN+rVV10": 0.22, "rev-vdW-DF2": 0.12, "r²SCAN+rVV10 with spin–orbit coupling": 0.22}, "below_the_conduction_band_eV": {"HSE06": 4.87, "screened hybrid": 5.8, "r²SCAN+rVV10": 4.98, "rev-vdW-DF2": 4.24, "r²SCAN+rVV10 with spin–orbit coupling": 4.98}}, {"transition": "(0/-1)", "from_the_vacuum_eV": {"HSE06": -3.19, "screened hybrid": -3.14, "r²SCAN+rVV10": -3.15, "rev-vdW-DF2": -3.45, "r²SCAN+rVV10 with spin–orbit coupling": -3.15}, "above_the_valence_band_eV": {"HSE06": 3.38, "screened hybrid": 4.7, "r²SCAN+rVV10": 2.89, "rev-vdW-DF2": 2.52, "r²SCAN+rVV10 with spin–orbit coupling": 2.89}, "below_the_conduction_band_eV": {"HSE06": 2.29, "screened hybrid": 3.02, "r²SCAN+rVV10": 2.31, "rev-vdW-DF2": 1.84, "r²SCAN+rVV10 with spin–orbit coupling": 2.31}}, {"transition": "(-1/-2)", "from_the_vacuum_eV": {"HSE06": -0.94, "screened hybrid": -0.87, "r²SCAN+rVV10": -0.89, "rev-vdW-DF2": -1.29, "r²SCAN+rVV10 with spin–orbit coupling": -0.9}, "above_the_valence_band_eV": {"HSE06": 5.63, "screened hybrid": 6.98, "r²SCAN+rVV10": 5.15, "rev-vdW-DF2": 4.68, "r²SCAN+rVV10 with spin–orbit coupling": 5.15}, "below_the_conduction_band_eV": {"HSE06": 0.04, "screened hybrid": 0.74, "r²SCAN+rVV10": 0.06, "rev-vdW-DF2": -0.32, "r²SCAN+rVV10 with spin–orbit coupling": 0.06}}], "agreement_of_the_methods": "HSE06, r²SCAN+rVV10 and rev-vdW-DF2 agree on the sign of the formation energy from the elements, and span 0.17 eV, or 2% of the largest. HSE06, screened hybrid, r²SCAN+rVV10 and rev-vdW-DF2 agree on its charge at mid-gap. From the vacuum, the 4 functionals' (+1/0) levels span 0.15 eV, or 3% of HSE06's gap. From the vacuum, the 4 functionals' (0/-1) levels span 0.31 eV, or 5% of HSE06's gap. From the vacuum, the 4 functionals' (-1/-2) levels span 0.42 eV, or 7% of HSE06's gap.", "states": [{"charge": 1, "method": "HSE06", "net_spin_μB": 1, "structure": "One C lies 1.69 Å from the sheet's middle plane, in line with a site of N along the normal, with 1 N at 1.39 Å. The sheet bends by 0.3 Å across the cell.", "largest_moments_μB": ["C 0.74", "N 0.10"], "Bader_charges_e": ["C +0.44"], "one_electron_levels_in_the_gap_eV": {"HSE06": ["1.79: up, empty, 66% on C, 20% on N, 15% on B", "4.56: up, empty, 72% on B, 23% on N", "5.52: up, empty, 74% on B, 23% on N", "5.64 (×2): up, empty, 62% on B, 34% on N", "2.17: down, empty, 64% on C, 19% on N, 16% on B", "3.29: down, empty, 63% on C, 20% on B, 17% on N", "4.61: down, empty, 73% on B, 23% on N", "5.63 (×2): down, empty, 62% on B, 34% on N", "5.66: down, empty, 72% on B, 23% on N"], "r²SCAN+rVV10 with spin–orbit coupling": ["0.84: empty", "1.12: empty", "2.58: empty", "3.89: empty", "3.95: empty", "4.77: empty", "4.86: empty", "4.91 (×2): empty", "5.11: empty", "5.15 (×3): empty", "5.19 (×2): empty"]}, "charge_correction_eV": 0.87, "nearest_atoms": ["C 0.00 0.00 2.00", "N 0.15 -0.09 0.62", "B -1.21 0.70 0.31", "B 0.12 -1.61 0.31", "B 1.45 0.70 0.30", "N -1.12 2.09 0.22", "N -2.37 -0.08 0.22"], "next_states_found": [{"higher_by_eV": {"HSE06": 0.04}, "net_spin_μB": 1, "structure": "One C lies 1.28 Å from the sheet's middle plane, with 1 N at 1.27 Å and 1 B at 1.55 Å. Of the host's atoms, these have drawn apart: B–N from 1.44 to 2.22 Å. The sheet bends by 0.9 Å across the cell."}]}, {"charge": 0, "method": "HSE06", "net_spin_μB": 2, "structure": "One C lies 1.62 Å from the sheet's middle plane, bridging two atoms, with 1 N at 1.57 Å and 1 B at 1.76 Å. The sheet bends by 0.3 Å across the cell.", "largest_moments_μB": ["C 1.31", "B 0.16", "N 0.16", "N 0.06", "N 0.06"], "Bader_charges_e": ["C -0.23"], "one_electron_levels_in_the_gap_eV": {"HSE06": ["0.92: up, filled, 44% on C, 39% on N, 17% on B", "1.22: up, filled, 74% on C, 15% on N, 10% on B", "3.93: down, empty, 51% on C, 28% on B, 21% on N", "5.04: down, empty, 51% on C, 30% on B, 19% on N"], "r²SCAN+rVV10 with spin–orbit coupling": ["0.91: filled", "1.20: filled", "3.11: empty", "4.21: empty", "5.12: empty"]}, "nearest_atoms": ["C 0.00 0.00 1.89", "N -0.40 -0.23 0.39", "B 0.93 0.54 0.50", "B -0.36 -1.70 0.23", "B -1.65 0.53 0.23", "N 0.89 1.97 0.26", "N 2.15 -0.21 0.25"], "next_states_found": [{"higher_by_eV": {"HSE06": 0.01}, "net_spin_μB": 2, "structure": "One C lies 1.73 Å from the sheet's middle plane, in line with a site of N along the normal, with 1 N at 1.65 Å. The sheet bends by 0.2 Å across the cell."}, {"higher_by_eV": {"HSE06": 0.35}, "net_spin_μB": 0, "structure": "One C lies 1.20 Å from the sheet's middle plane, with 1 N at 1.49 Å and 2 B at 1.65 Å. The sheet bends by 0.2 Å across the cell."}]}, {"charge": -1, "method": "HSE06", "net_spin_μB": 1, "structure": "One C lies 1.21 Å from the sheet's middle plane, in line with a site of N along the normal, with 2 B at 1.60 Å and 1 N at 1.61 Å. The sheet bends by 0.2 Å across the cell.", "largest_moments_μB": ["C 0.59", "N 0.08", "B 0.06", "B 0.05", "B 0.05"], "Bader_charges_e": ["C -1.00"], "one_electron_levels_in_the_gap_eV": {"HSE06": ["0.19: up, filled, 86% on N, 12% on B", "0.43: up, filled, 85% on N, 15% on B", "1.88: up, filled, 52% on N, 25% on C, 23% on B", "2.10: up, filled, 50% on C, 31% on N, 19% on B", "0.13: down, filled, 77% on N, 12% on C, 11% on B", "0.32: down, filled, 69% on N, 20% on C, 11% on B", "0.46: down, filled, 85% on N, 15% on B", "2.06: down, filled, 49% on N, 26% on C, 24% on B", "4.92: down, empty, 49% on C, 29% on B, 21% on N"], "r²SCAN+rVV10 with spin–orbit coupling": ["0.13: filled", "0.19: filled", "0.31: filled", "0.46 (×2): filled", "1.89: filled", "2.06 (×2): filled", "4.12: empty"]}, "charge_correction_eV": 0.92, "nearest_atoms": ["C 0.00 0.00 1.35", "B -1.21 0.48 0.42", "B 1.21 0.48 0.43", "N 0.00 -0.22 -0.24", "B 0.00 -1.66 -0.02", "N 1.25 1.97 0.22", "N -1.25 1.97 0.22", "N -2.51 -0.23 0.28", "N 2.52 -0.23 0.28", "B 0.00 2.67 0.17", "N -1.25 -2.38 0.04", "N 1.26 -2.38 0.04"]}, {"charge": -2, "method": "HSE06", "net_spin_μB": 0, "structure": "One C lies 1.05 Å from the sheet's middle plane, in line with a site of N along the normal, with 3 B at 1.58 Å and 1 N at 1.64 Å. The sheet bends by 0.3 Å across the cell.", "Bader_charges_e": ["C -1.66"], "one_electron_levels_in_the_gap_eV": {"HSE06": ["0.02: filled, 77% on N, 23% on B", "0.22 (×2): filled, 69% on N, 25% on B, 6% on C", "0.56: filled, 84% on N, 15% on B", "0.60 (×2): filled, 74% on N, 23% on B", "1.18: filled, 81% on N, 19% on B", "1.38: filled, 46% on C, 46% on N, 9% on B", "3.24 (×2): filled, 42% on N, 30% on B, 28% on C"], "r²SCAN+rVV10 with spin–orbit coupling": ["0.09 (×2): filled", "0.34 (×4): filled", "0.56 (×2): filled", "0.63 (×4): filled", "1.17 (×2): filled", "1.28 (×2): filled", "3.20 (×4): filled"]}, "charge_correction_eV": 3.64, "nearest_atoms": ["C 0.00 0.00 1.23", "B -1.16 0.67 0.40", "B 0.00 -1.34 0.40", "B 1.16 0.67 0.40", "N 0.00 0.00 -0.40", "N -1.24 2.18 0.27", "N 1.25 2.18 0.27", "N 1.27 -2.17 0.27", "N 2.51 -0.01 0.28", "N -1.27 -2.17 0.27", "N -2.51 -0.01 0.27"]}], "lowest_neutral_shapes_of_the_search": [{"method": "r²SCAN+rVV10, roughly, in the small cell", "above_the_lowest_eV": 0.0, "net_spin_μB": 2, "structure": "One C lies 1.63 Å from the sheet's middle plane, bridging two atoms, with 1 N at 1.61 Å and 1 B at 1.80 Å. The sheet bends by 0.2 Å across the cell."}, {"method": "r²SCAN+rVV10, roughly, in the small cell", "above_the_lowest_eV": 0.01, "net_spin_μB": 2, "structure": "One C lies 1.76 Å from the sheet's middle plane, in line with a site of N along the normal, with 1 N at 1.70 Å."}, {"method": "r²SCAN+rVV10, roughly, in the small cell", "above_the_lowest_eV": 0.12, "net_spin_μB": 2, "structure": "One C lies 1.43 Å from the sheet's middle plane, bridging two atoms, with 1 N at 1.39 Å and 1 B at 1.52 Å. Of the host's atoms, these have drawn apart: B–N from 1.44 to 2.12 Å. The sheet bends by 0.6 Å across the cell."}, {"method": "r²SCAN+rVV10, roughly, in the small cell", "above_the_lowest_eV": 0.41, "net_spin_μB": 0, "structure": "One C lies 1.19 Å from the sheet's middle plane, in a hollow, with 1 N at 1.51 Å and 2 B at 1.64 Å."}], "run_times": ["r²SCAN+rVV10 single point in our DFT code (50 atoms): 9 s on 4 vCPUs (AMD EPYC).", "r²SCAN+rVV10 rough relaxations of the search, up to eight in turn, in our DFT code, 19 runs (51 atoms): 29 to 1,662 s each on 4 vCPUs (AMD EPYC, Intel Xeon).", "relaxations with a learned potential, and not DFT (51 atoms): 10 s on one shared H100.", "relaxations with the learned potential PET-MAD, and not DFT (51 atoms): 141 s on 16 vCPUs (AMD EPYC).", "r²SCAN+rVV10 single point in our DFT code, 7 runs (162 to 163 atoms): 28 to 147 s each on 16 vCPUs (AMD EPYC, Intel Xeon).", "r²SCAN+rVV10 relaxation in our DFT code, 11 runs (163 atoms): 117 to 480 s each on 16 vCPUs (AMD EPYC, Intel Xeon).", "HSE06 single point in our DFT code (162 atoms): 16 s on one H200.", "HSE06 relaxation in our DFT code, 14 runs (163 atoms): 15 to 55 s each on one H200.", "HSE06 relaxation in our DFT code, 2 runs (163 atoms): 16 to 20 s each on one H100.", "HSE06 search for a lower electronic state in our DFT code, 5 runs (163 atoms): 27 to 44 s each on one H200.", "r²SCAN+rVV10 search for a lower electronic state in our DFT code, 7 runs (163 atoms): 105 to 1,272 s each on 16 vCPUs (AMD EPYC, Intel Xeon).", "screened hybrid single point in our DFT code (162 atoms): 33 s on one H200.", "screened hybrid single point with a search for a lower electronic state in our DFT code, 5 runs (163 atoms): 39 to 114 s each on one H200.", "rev-vdW-DF2 single point in our DFT code (162 atoms): 27 s on 16 vCPUs (AMD EPYC).", "rev-vdW-DF2 relaxation with a search for a lower electronic state in our DFT code, 5 runs (163 atoms): 93 to 497 s each on 16 vCPUs (AMD EPYC).", "r²SCAN+rVV10 spin–orbit single point in our DFT code (162 atoms): 14 s on one H200.", "r²SCAN+rVV10 spin–orbit single point with a search for a lower electronic state in our DFT code, 5 runs (163 atoms): 13 to 34 s each on one H200.", "HSE06 search for a lower electronic state in our DFT code, 2 runs (163 atoms): 709 to 744 s each on 16 vCPUs (AMD EPYC)."]}